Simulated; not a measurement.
{"formula": "SrRuN3", "space_group": "P2/m", "property": "optical response and colour of a metal", "method": {"name": "r²SCAN", "program": "dft", "known_error": "In our tests on 21 metals, its reflectance near 633 nm missed the measured one by 4 percentage points in the median, but by 19 to 28 in copper, TiN and AuAl₂, and in an earlier test by 38 in VN."}, "notes": ["The spectrum is that of independent particles, without local fields or spin–orbit coupling. The free electrons' damping isn't calculated, but taken as 0.1 eV. The transitions between bands are smeared by 0.1 eV, and their lifetimes, which would smooth peaks and dips, are left out.", "A reflectance is a flat surface's at normal incidence, and the colour is that of its mirror reflection in daylight. They and ε are means over polarisations. The film is free-standing and has that mean ε, and the sunlight is AM1.5G. The sphere is far smaller than the wavelength, and a value for a range is a mean over photon energy. The dip is the lowest clear local minimum from 390 to 750 nm, and its place is only rough.", "The lowest plasmon is taken as the first energy at which ε₁ rises through zero with an ε₂ under 2, or under 5 if that zero is sharp. The strongest peak of energy loss can lie far higher. Over 8 eV ε₁ often grazes zero, so the plasmon can be many eV wide, and another zero could have counted. Its energy hasn't been tested against measurement."], "values": {"unscreened_plasma_energy_of_free_electrons_eV": 2.71, "least_unscreened_plasma_energy_over_polarisations_eV": 1.47, "polarisation_of_plasmon_and_onset": "in the direction in which the crystal conducts best", "lowest_plasmon_eV": 10.73, "interband_onset_eV": null, "reflectance_percent": {"450 nm": 46, "550 nm": 43, "633 nm": 41, "650 nm": 41}, "permittivity_at_633_nm": {"ε1": -1.7, "ε2": 15}, "dip_in_reflectance": {"wavelength_nm": 630, "reflectance_percent": 41}, "interband_ε2": {"0.5 eV": 32, "0.75 eV": 35, "1 eV": 22, "1.25 eV": 21, "1.5 eV": 19, "2 eV": 14, "3 eV": 6.5, "5 eV": 4.4}, "plasmonic_quality_−ε1/ε2_at_633_nm": 0.11, "colour_CIELAB": {"L*": 72, "a*": 0, "b*": -3, "C*": 3}, "sunlight_absorbed_by_an_opaque_piece_percent": 53, "daylight_through_a_10_nm_film_percent": 32, "width_of_hyperbolic_range_eV": 0.82, "absorption_of_a_small_sphere_in_water_um2_per_um3": {"400 to 700 nm": 15, "700 to 1350 nm": 9.3}, "mean_interband_ε2_from_800_to_2500_nm": 26}, "structure": {"cell": {"a": 5.62, "b": 3.772, "c": 7.297, "beta": 109.15}, "sites": [["Sr", "2m", 0.1726, 0, 0.8025], ["Ru", "2n", 0.3186, 0.5, 0.1841], ["N", "1b", 0, 0.5, 0], ["N", "1e", 0.5, 0.5, 0], ["N", "2n", 0.2495, 0.5, 0.4156], ["N", "2n", 0.3002, 0.5, 0.5891]], "relaxed_in": "r²SCAN", "starting_structure": "a calculated one from the Alexandria database"}, "ground_state": {"method": "r²SCAN", "program": "dft", "energy_above_hull_meV_per_atom": 60, "magnetic_order": "none"}, "notes_on_the_results": {"notes": ["The free electrons' plasma energy is 2.71 eV (3.9 perpendicular to the ab plane, 2.1 along a and 1.5 along b). The plasmon is given for light polarised in the direction in which the crystal conducts best. That polarisation's ε₁ first rises through zero at 0.48 eV, but with an ε₂ of 59 that is too damped to count as a plasmon. The lowest zero that is sharp, or has little loss, is the plasmon at 10.73 eV.", "Up to 8 eV, the mean ε₂ of the transitions between bands has local peaks of 36 at 0.6 eV and 4.4 at 5.0 eV. For light polarised in the direction in which the crystal conducts best, the ε₂ of the transitions between bands is already over 1 at 0.3 eV, the lowest energy that is looked at, so no onset is given. A clear window, in which it stays under 1 just above the plasmon, is looked for only where the plasmon lies under 5 eV.", "At 633 nm, by axis, ε is −14 + 28i at 31° from c, 2.1 + 2.3i along b and 6.8 + 14i at 12° from a. Depending on the polarisation, the reflectance runs from 12 to 69%, a contrast of 57 points.", "Between 0.5 and 5 eV, a small sphere of it in water absorbs with its most prominent peak at 3.71 eV, where its cross-section for each volume is 70 μm² per μm³ and ε is −3.9 + 3.5i for the polarisation that absorbs most. The sphere's plasmon needs ε₁ near −3.5 and a small ε₂.", "From 2.97 eV to 3.79 eV the crystal is hyperbolic: ε₁ is negative for one polarisation and positive for another, and in both larger in size than ε₂. The loss matters least at 3.52 eV, where ε is −6.1 + 4.2i nearly perpendicular to the ab plane and 4.1 + 2.4i along b. Its lower end is set by the negative ε₁, and just beyond it ε is −11 + 11i at 8° from c. Its upper end is set by the negative ε₁, and just beyond it ε is −3.4 + 3.4i nearly perpendicular to the ab plane. The next widest such range is from 2.57 to 2.91 eV."]}, "run_times": {"this_property": ["r²SCAN single point with independent-particle optics (10 atoms, 384 k-points, 108 bands, k·p interpolation between the k-points): 97 s on 4 vCPUs (AMD EPYC)."]}}